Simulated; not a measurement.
{"material": "amorphous SiO₂/largely crystalline HfO₂ with an oxide layer of 75% Ge and 25% Y", "family": "dipole layers between amorphous silica and largely crystalline hafnia", "design": {"dopant": "Ge", "codopant": "Y", "share": 25}, "added_cations_1e14_per_cm2": {"Ge": 5.44, "Y": 1.81}, "method": "Learned potentials made this structure. NEP89 quenched the two films, and PET-MAD relaxed them, and then, with every mass set to 25 u, melted the middle of the stack at 5000 K, held it at 3200 K for 4.5 ps, cooled it to 1400 K in 9 ps and then to 100 K, and relaxed it. r²SCAN at 500 eV (PAW, Γ point, dipole correction) then relaxed it for up to 12 steps, towards 0.12 eV/Å. Atoms tagged 0 stayed where the potentials put them, and those tagged 2 moved as one body. The undoped stacks' and crystalline oxides' values were calculated beforehand in the DFT code, with the same PAW files. A threshold shift is the vacuum step of a blank, which is the same stack with a layer of HfO₂, less this stack's.", "check_against_measurements": "This method missed its check: for six elements, differences between mean shifts were 0.32 V off, where 0.25 was allowed and predicting no change gives 0.44. That supports a large change's direction, and not its size. The other quantities are unchecked. No measured shift was compared for Ge. Measured with Y alone, in other stacks: −0.14 V for 0.1 nm of its oxide, and −0.22 V for 0.7 nm (Zheng et al., IEEE Transactions on Electron Devices, 2022).", "limits": "There is no silicon channel, gate metal or fixed charge, and the layer was put at the interface by hand. The potentials have no explicit long-range electrostatics. PET-MAD's energies favour large dipoles more than r²SCAN's do, so it probably exaggerates differences between layers. The slab's free faces can set its gap. The melt's height is fixed by an assumed volume for each oxide, which the added thickness mostly repeats.", "note": "This is one small glass. Its step scatters from glass to glass by 0.6 to 1.2 V, depending on the layer, so only the mean of many is a prediction. A state's shares are as the DFT code divides it among the atoms, and another division would give other shares.", "zero_of_the_shifts": "The blank only adds HfO₂ to HfO₂, which should shift nothing, yet its vacuum step lies 0.26 ± 0.05 V from that of the stack with no layer, for an unknown cause. So the zero of these shifts is unsure by about that much, and those from the blank were mostly more negative than the measured ones. This layer's mean shift is negative from the blank and positive from the stack with no layer, so the calculation doesn't show which way it moves a threshold.", "threshold_shift_of_all_cells_V": {"mean": -0.084, "standard_error": 0.071, "cells": 126, "mean_from_the_stack_with_no_layer": 0.177}, "r2SCAN": {"vacuum_step_hafnia_less_silica_eV": -1.126, "slab_gap_eV": 3.951, "highest_filled_state_shares": {"O": 0.96, "Si": 0.0, "Hf": 0.04, "Y": 0.0, "Ge": 0.0}, "lowest_empty_state_shares": {"O": 0.58, "Si": 0.02, "Hf": 0.17, "Y": 0.02, "Ge": 0.21}, "threshold_shift_V": 0.359, "largest_force_left_eV_per_angstrom": 0.074, "dopants": {"Ge": {"effective_coordination_number": 4.1, "oxygen_bond_angstrom": 1.769, "share_of_its_oxygens_on_Si": 0.18, "share_of_its_oxygens_on_Hf": 0.73}, "Y": {"effective_coordination_number": 5.75, "oxygen_bond_angstrom": 2.304, "share_of_its_oxygens_on_Si": 0.38, "share_of_its_oxygens_on_Hf": 0.69}}, "Si_O_Si_bridges": 44, "oxygens_on_one_Si": 8, "O_O_bonds": 0}, "structure_from_the_learned_potentials": {"cell_angstrom": [10.5, 10.5, 29.0], "elements": "O Si Si O O Si Si O O Si O O O O O O Si Si O O O O O Si O O O O O Si O O Si Si Si O O O O O Si O Si O O Si O Si O O O O O O Si Si Si O Si O Si O O O O O Si Si Si O O O O O Hf O O O O O Hf O Hf O Hf O O O O Hf O O O O O Hf O Hf Hf O Hf O O Hf Hf O O O O Hf O O Hf O O Hf Hf O Hf Hf O Hf Hf O O O Hf O O O O Hf O Hf O O Hf Hf O O O O O O O Y O O Ge O O O O Ge Ge O O O Ge O O O Ge O Y O Ge", "tags": "10001001011011011111001100001111101001110010110010011001110010110010011122221221212122121122222112222121121211221221121211111121211221122211111111111111111111111111111", "positions_angstrom": [[1.337, 4.216, 10.233], [0.858, 0.258, 6.497], [0.683, 7.931, 6.149], [0.767, 7.976, 7.78], [6.76, 2.901, 12.864], [5.648, 7.048, 6.404], [1.409, 3.101, 6.562], [0.923, 6.508, 18.153], [6.904, 7.275, 5.352], [2.494, 1.802, 11.862], [2.549, 0.202, 12.091], [8.52, 2.298, 8.025], [3.344, 2.563, 12.995], [8.445, 9.892, 14.304], [2.857, 6.079, 7.869], [6.488, 0.356, 12.736], [3.533, 7.242, 12.099], [7.35, 1.586, 12.088], [9.435, 7.152, 11.185], [1.922, 9.008, 10.114], [10.346, 3.455, 6.304], [1.143, 9.414, 5.615], [0.893, 2.198, 11.792], [9.53, 8.78, 11.115], [4.306, 6.373, 5.748], [8.108, 4.556, 6.803], [7.948, 8.412, 7.436], [8.141, 2.042, 5.552], [4.867, 8.131, 16.194], [8.019, 2.849, 9.49], [7.828, 5.069, 11.754], [3.024, 6.289, 10.861], [5.59, 8.0, 10.239], [8.178, 8.204, 5.816], [7.3, 9.471, 13.122], [1.36, 10.481, 8.02], [1.685, 6.778, 5.622], [2.997, 2.1, 10.33], [8.117, 9.262, 11.738], [2.292, 8.14, 12.591], [8.206, 0.493, 6.105], [6.148, 6.028, 7.552], [7.412, 4.41, 13.167], [6.993, 0.261, 7.2], [0.855, 3.392, 15.209], [1.755, 9.369, 11.718], [1.627, 2.932, 8.149], [8.802, 3.104, 6.628], [9.909, 9.274, 9.608], [5.395, 8.51, 7.133], [6.852, 3.969, 9.054], [9.348, 3.344, 10.345], [4.753, 7.04, 9.26], [9.749, 0.4, 6.619], [2.838, 5.842, 6.275], [2.487, 3.363, 9.461], [8.143, 6.286, 10.725], [6.805, 7.149, 10.835], [6.639, 9.308, 7.869], [1.596, 1.596, 5.929], [0.234, 3.558, 11.202], [2.412, 4.269, 5.99], [6.218, 9.279, 9.433], [7.3, 1.766, 10.479], [9.667, 7.594, 5.626], [8.064, 9.692, 5.11], [3.568, 5.954, 9.342], [0.899, 9.18, 8.87], [7.376, 5.182, 8.12], [8.385, 5.944, 9.15], [8.909, 1.466, 12.552], [3.782, 4.335, 9.321], [4.559, 6.585, 22.078], [4.229, 8.334, 23.889], [3.081, 10.085, 23.463], [7.038, 4.835, 23.843], [6.751, 8.302, 18.166], [9.482, 8.338, 23.886], [7.081, 10.088, 21.883], [0.282, 3.25, 18.353], [0.417, 1.335, 22.357], [0.111, 9.896, 18.626], [5.674, 4.834, 22.365], [7.913, 2.772, 17.912], [3.084, 3.084, 23.461], [1.786, 4.84, 23.839], [5.795, 1.293, 20.273], [7.087, 6.579, 21.881], [4.513, 4.946, 16.126], [7.046, 10.054, 19.675], [4.557, 3.085, 22.07], [4.555, 10.088, 22.079], [9.808, 6.588, 22.073], [1.784, 1.335, 23.829], [9.481, 4.84, 23.89], [1.92, 10.057, 19.565], [5.55, 10.429, 18.134], [8.337, 6.585, 23.466], [5.672, 1.337, 22.368], [9.479, 1.331, 23.885], [8.335, 3.086, 23.471], [9.341, 4.747, 16.684], [1.831, 3.089, 21.877], [1.825, 3.228, 19.687], [5.253, 6.526, 15.019], [7.087, 3.086, 21.885], [2.988, 1.512, 19.296], [9.807, 3.089, 22.081], [0.645, 1.389, 20.157], [9.847, 1.413, 18.504], [9.801, 10.085, 22.068], [7.04, 8.335, 23.835], [0.81, 4.84, 16.958], [1.831, 10.082, 21.876], [1.836, 6.585, 21.877], [6.822, 2.876, 19.7], [6.79, 6.751, 19.713], [4.226, 1.34, 23.889], [4.635, 8.516, 18.154], [3.083, 6.584, 23.464], [0.788, 4.899, 20.327], [4.13, 1.27, 17.659], [2.092, 6.479, 19.875], [3.112, 8.221, 19.538], [9.228, 7.84, 16.811], [0.546, 1.101, 16.9], [0.422, 4.839, 22.362], [0.748, 8.17, 20.276], [1.788, 8.337, 23.833], [0.622, 0.796, 14.238], [8.137, 0.209, 17.313], [8.335, 10.084, 23.465], [7.038, 1.339, 23.844], [9.857, 8.022, 18.807], [5.681, 8.442, 20.278], [4.228, 4.831, 23.884], [0.421, 8.339, 22.358], [5.67, 8.336, 22.365], [8.291, 1.204, 19.85], [3.084, 9.991, 17.819], [6.322, 4.797, 20.206], [8.391, 8.508, 20.027], [3.136, 1.753, 15.832], [2.593, 3.989, 17.644], [8.691, 4.464, 14.148], [7.286, 8.869, 16.138], [8.459, 6.217, 18.707], [6.119, 4.916, 13.975], [7.49, 1.709, 16.58], [0.166, 9.425, 12.067], [4.633, 8.328, 11.494], [8.616, 1.993, 15.258], [0.187, 4.601, 12.448], [9.392, 0.891, 14.134], [1.384, 1.711, 15.56], [5.829, 1.728, 16.007], [3.345, 4.86, 19.721], [6.523, 8.351, 13.949], [4.266, 4.716, 18.024], [5.054, 6.334, 18.411], [0.687, 5.842, 15.135], [7.112, 6.546, 15.95], [8.495, 6.196, 16.911], [5.139, 3.157, 18.325], [4.711, 3.093, 14.531], [4.088, 6.512, 13.411], [10.443, 4.628, 14.158]]}, "structure_after_r2SCAN": {"cell_angstrom": [10.5, 10.5, 29.0], "elements": "O Si Si O O Si Si O O Si O O O O O O Si Si O O O O O Si O O O O O Si O O Si Si Si O O O O O Si O Si O O Si O Si O O O O O O Si Si Si O Si O Si O O O O O Si Si Si O O O O O Hf O O O O O Hf O Hf O Hf O O O O Hf O O O O O Hf O Hf Hf O Hf O O Hf Hf O O O O Hf O O Hf O O Hf Hf O Hf Hf O Hf Hf O O O Hf O O O O Hf O Hf O O Hf Hf O O O O O O O Y O O Ge O O O O Ge Ge O O O Ge O O O Ge O Y O Ge", "tags": "10001001011011011111001100001111101001110010110010011001110010110010011122221221212122121122222112222121121211221221121211111121211221122211111111111111111111111111111", "positions_angstrom": [[1.301, 4.241, 10.198], [0.858, 0.258, 6.497], [0.683, 7.931, 6.149], [0.767, 7.976, 7.78], [6.641, 2.992, 12.772], [5.648, 7.048, 6.404], [1.409, 3.101, 6.562], [0.743, 6.705, 18.007], [6.904, 7.275, 5.352], [2.407, 1.84, 11.847], [2.484, 0.25, 12.109], [8.52, 2.298, 8.025], [3.224, 2.656, 12.954], [8.336, 9.986, 14.231], [2.857, 6.079, 7.869], [6.394, 0.429, 12.662], [3.427, 7.282, 12.036], [7.251, 1.665, 12.036], [9.388, 7.225, 11.172], [1.894, 9.037, 10.131], [10.346, 3.455, 6.304], [1.143, 9.414, 5.615], [0.815, 2.241, 11.762], [9.484, 8.852, 11.079], [4.306, 6.373, 5.748], [8.108, 4.556, 6.803], [7.948, 8.412, 7.436], [8.141, 2.042, 5.552], [4.671, 8.298, 16.043], [7.995, 2.846, 9.471], [7.746, 5.123, 11.685], [2.905, 6.357, 10.789], [5.54, 8.031, 10.23], [8.178, 8.204, 5.816], [7.22, 9.553, 13.03], [1.36, 10.481, 8.02], [1.685, 6.778, 5.622], [2.942, 2.105, 10.325], [8.068, 9.367, 11.664], [2.218, 8.184, 12.586], [8.206, 0.493, 6.105], [6.148, 6.028, 7.552], [7.291, 4.491, 13.096], [6.993, 0.261, 7.2], [0.708, 3.53, 15.102], [1.691, 9.42, 11.724], [1.627, 2.932, 8.149], [8.802, 3.104, 6.628], [9.895, 9.314, 9.572], [5.395, 8.51, 7.133], [6.852, 3.969, 9.054], [9.301, 3.369, 10.312], [4.765, 7.0, 9.275], [9.749, 0.4, 6.619], [2.838, 5.842, 6.275], [2.463, 3.378, 9.462], [8.099, 6.359, 10.706], [6.778, 7.242, 10.852], [6.639, 9.308, 7.869], [1.596, 1.596, 5.929], [0.178, 3.601, 11.156], [2.412, 4.269, 5.99], [6.172, 9.303, 9.416], [7.236, 1.771, 10.424], [9.667, 7.594, 5.626], [8.064, 9.692, 5.11], [3.543, 5.96, 9.337], [0.899, 9.18, 8.87], [7.376, 5.182, 8.12], [8.349, 5.991, 9.141], [8.807, 1.565, 12.502], [3.766, 4.344, 9.351], [4.33, 6.798, 21.93], [4.0, 8.548, 23.741], [2.852, 10.298, 23.315], [6.809, 5.048, 23.694], [6.52, 8.474, 18.024], [9.253, 8.551, 23.738], [6.852, 10.302, 21.735], [0.061, 3.458, 18.238], [0.188, 1.548, 22.208], [-0.109, 10.083, 18.487], [5.445, 5.047, 22.216], [7.715, 2.965, 17.775], [2.855, 3.298, 23.312], [1.557, 5.054, 23.691], [5.577, 1.513, 20.104], [6.858, 6.792, 21.733], [4.325, 5.119, 16.032], [6.842, 10.262, 19.526], [4.328, 3.298, 21.922], [4.326, 10.301, 21.93], [9.579, 6.802, 21.925], [1.555, 1.548, 23.681], [9.252, 5.054, 23.741], [1.698, 10.271, 19.409], [5.347, 10.609, 17.989], [8.108, 6.798, 23.318], [5.443, 1.55, 22.22], [9.25, 1.544, 23.736], [8.106, 3.299, 23.323], [9.157, 4.921, 16.555], [1.602, 3.302, 21.728], [1.608, 3.438, 19.562], [5.096, 6.661, 14.931], [6.858, 3.299, 21.737], [2.776, 1.707, 19.194], [9.578, 3.302, 21.933], [0.425, 1.588, 20.017], [9.64, 1.623, 18.38], [9.572, 10.298, 21.92], [6.811, 8.548, 23.687], [0.617, 5.034, 16.842], [1.602, 10.295, 21.728], [1.607, 6.798, 21.728], [6.618, 3.091, 19.564], [6.568, 6.959, 19.57], [3.997, 1.553, 23.74], [4.408, 8.72, 17.997], [2.854, 6.797, 23.316], [0.573, 5.119, 20.177], [3.945, 1.473, 17.58], [1.893, 6.689, 19.741], [2.884, 8.443, 19.394], [9.026, 8.006, 16.677], [0.427, 1.306, 16.847], [0.193, 5.052, 22.214], [0.526, 8.355, 20.134], [1.559, 8.55, 23.685], [0.515, 0.881, 14.196], [7.921, 0.368, 17.223], [8.106, 10.298, 23.317], [6.808, 1.552, 23.696], [9.654, 8.212, 18.669], [5.463, 8.661, 20.129], [3.999, 5.044, 23.735], [0.192, 8.552, 22.21], [5.44, 8.55, 22.216], [8.082, 1.414, 19.728], [2.874, 10.21, 17.681], [6.101, 5.01, 20.057], [8.176, 8.716, 19.863], [2.99, 1.949, 15.756], [2.383, 4.181, 17.532], [8.574, 4.537, 14.062], [7.09, 9.023, 16.027], [8.247, 6.399, 18.594], [6.019, 5.028, 13.911], [7.318, 1.873, 16.462], [0.103, 9.501, 12.044], [4.54, 8.363, 11.446], [8.504, 2.095, 15.184], [0.085, 4.682, 12.355], [9.286, 0.984, 14.077], [1.247, 1.868, 15.478], [5.67, 1.923, 15.892], [3.132, 5.048, 19.615], [6.417, 8.44, 13.837], [4.048, 4.914, 17.92], [4.796, 6.547, 18.295], [0.531, 5.995, 15.004], [6.904, 6.689, 15.887], [8.314, 6.362, 16.804], [4.932, 3.369, 18.203], [4.557, 3.28, 14.46], [3.964, 6.481, 13.305], [10.312, 4.749, 14.054]]}, "run_times": ["melt and quench of 2 cells with the learned potential PET-MAD, 64 runs (167 atoms): 2,322 to 6,673 s each on 4 vCPUs (AMD EPYC, Intel Xeon).", "r²SCAN relaxation, 127 runs (167 atoms): 107 to 737 s each on 16 vCPUs (AMD EPYC, Intel Xeon).", "HSE06 single point, 4 runs (167 atoms): 471 to 529 s each on 16 vCPUs (AMD EPYC)."]}